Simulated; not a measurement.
{"formula": "Sc2V2O7", "space_group": "Fd-3m", "property": "magnetic ordering temperature, exchange couplings and magnons", "method": {"name": "r²SCAN+U (U = 1 eV on V) fit to collinear orders' energies, with a classical Monte Carlo", "program": "The DFT code and UppASD 6.0.2", "known_error": "On oxides and fluorides with a U it was mostly too low, and came within a quarter of the measured ordering temperature for 7 of 9 in our first test but only 1 of 11 in a second, where it gave 0.1 to 2 times the measured one, and it was far too high for a ferromagnetic iodide."}, "notes": ["The couplings are from the energies of collinear orders, with the relaxed crystal held. 10 runs were made, in cells of up to 44 atoms. The k-meshes have 36 to 125 points.", "The magnons are from linear spin-wave theory without anisotropy.", "The Curie–Weiss temperature is much rougher than an ordering temperature, and can have the wrong sign where couplings compete.", "A coupling's neighbours are the number of such pairs that an atom of its first site has, on average.", "With the same couplings, quantum spins S would have mean-field and Curie–Weiss temperatures (S + 1)/S times as large as these classical ones.", "With a U the couplings and magnons may still be too strong. Classical spins order too low, which can hide that in the temperature.", "The remaining notes are on the crystal's structure and ground state.", "r²SCAN+U can choose the wrong magnetic order, or give one to a crystal that really has none.", "A U can give moments to a compound with one d electron that really has none, as it does the metal SrVO₃, and VO₂, whose ions really pair."], "caution": "The crystal's structure or ground state is in some doubt; see the notes after the results.", "structure": {"origin_choice": 2, "cell": {"a": 9.694}, "sites": [["Sc", "16c", 0, 0, 0], ["V", "16d", 0.5, 0.5, 0.5], ["O", "8a", 0.125, 0.125, 0.125], ["O", "48f", 0.4128, 0.125, 0.125]], "relaxed_in": "r²SCAN+U (U = 1 eV on V)", "starting_structure": "a calculated one from the Alexandria database"}, "values": {"curie_temperature_K": 52, "mean_field_temperature_K": 76, "curie_weiss_temperature_K": 76, "model_keeps_the_order": true, "magnon_bandwidth_meV": 52, "spin_wave_stiffness_meV_Å2": 86, "exchange_stiffness_pJ_per_m": 0.6, "mean_spins_with_what_they_induce_μB": {"V": 1.0}, "chief_couplings": [{"pair": "V–V", "distance_Å": 3.43, "neighbours": 6, "J_meV": 3.12}, {"pair": "V–V", "distance_Å": 5.94, "neighbours": 12, "J_meV": 0.02}, {"pair": "V–V", "distance_Å": 6.85, "neighbours": 12, "J_meV": 0.05}]}, "ground_state": {"method": "r²SCAN+U", "program": "dft", "energy_above_hull_meV_per_atom": 56, "magnetic_order": "ferromagnetic"}, "notes_on_the_results": {"notes": ["They are fitted to E = −Σ J e·e over pairs of unit vectors, so a positive J favours parallel spins. There are 4 couplings, out to 6.9 Å, which take in those of longer bonds. The fit misses the energies by 0.01 meV per spin, where those energies span 13 meV per spin.", "All of one atom's couplings add up to: V +19.6 meV.", "In the model this order is stable against every small turn, so no spiral, canting or other order lies lower.", "The remaining notes are on the crystal's structure and ground state.", "Another structure of this formula, one from the Materials Project in space group C2/m, lies 38 meV per atom below the crystal.", "The gap depends on the magnetic order: on the k-points of the final runs in r²SCAN+U, an order with opposed spins at +5.1 meV per V has a gap about 0.4 eV wider than the given order's."]}, "run_times": {"this_property": ["r²SCAN+U single point, 9 runs (spin-polarised): from 13 s (22 atoms, 5×5×5 k-mesh) to 36 s (44 atoms, 49 k-points) on 16 vCPUs (AMD EPYC), summing to 3.3 min.", "r²SCAN+U single point (22 atoms, 5×5×5 k-mesh, spin-polarised): 18 s on 4 vCPUs (AMD EPYC).", "UppASD, classical Heisenberg Monte Carlo temperature scan with the model's ground state and spin waves (4 spins and 60 couplings per cell, supercells of some thousands of spins): 29 s on 16 vCPUs (AMD EPYC).", "Together these used 61 vCPU-minutes."]}}